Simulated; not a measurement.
{"formula": "YBO3", "space_group": "C2/c", "property": "band gap under pressure", "method": {"name": "r²SCAN, from cells of slightly less and more volume with the shape and atoms relaxed, at 0 K", "program": "dft", "known_error": "In our tests of r²SCAN on nine mostly stiff crystals without moments, the gap's dE/d ln V was on average 1.0 eV from the measured one and its dE/dP 7 meV per GPa, though a soft crystal's error per GPa can be many times that."}, "notes": ["The remaining notes are on the crystal's structure and ground state.", "The gap in r²SCAN is typically 20 to 30% too narrow, by our tests."], "values": {"gap_slope_with_pressure_meV_per_GPa": 28.2, "gap_slope_with_log_volume_eV": -4.9, "least_direct_gap_slope_with_log_volume_eV": -4.98, "hydrostatic_bulk_modulus_GPa": 174}, "measured": ["Measured: bulk modulus 164 GPa (monoclinic pseudo-vaterite, high-pressure powder XRD)."], "structure": {"cell": {"a": 11.325, "b": 6.55, "c": 9.562, "beta": 112.83}, "sites": [["Y", "4c", 0.25, 0.25, 0], ["Y", "8f", 0.0856, 0.2438, 0.4993], ["B", "4e", 0, 0.8235, 0.25], ["B", "8f", 0.1197, 0.4626, 0.2468], ["O", "4e", 0, 0.3662, 0.25], ["O", "8f", 0.0482, 0.0667, 0.8915], ["O", "8f", 0.1078, 0.309, 0.748], ["O", "8f", 0.1256, 0.4083, 0.1029], ["O", "8f", 0.2222, 0.4075, 0.388]], "relaxed_in": "r²SCAN", "starting_structure": "a calculated one from the Open Quantum Materials Database"}, "ground_state": {"method": "r²SCAN", "program": "dft", "energy_above_hull_meV_per_atom": 0, "band_gap_eV": 5.98, "magnetic_order": "none"}, "notes_on_the_results": {"notes": ["With 2% less and more volume (steps of 0.02 in ln V), and the shape and atoms relaxed, the pressure changes by +3.63 and −3.33 GPa, which is a bulk modulus of 174 GPa. Each 1% of volume changes a by 0.40%, b by 0.40% and c by 0.24%, and the angles too.", "The r²SCAN gap changes by +96 meV when squeezed and by −100 meV when stretched, so dE/d ln V is −4.90 eV and dE/dP is 28.2 meV per GPa.", "The least direct gap changes by +98 meV when squeezed and by −102 meV when stretched, so its dE/d ln V is −4.98 eV and its dE/dP is 28.6 meV per GPa."]}, "run_times": {"this_property": ["r²SCAN relaxation in a fixed cell, 7 runs (30 atoms, 144 k-points): from 8 s (1 step) to 22 s (5 steps) on 16 vCPUs (AMD EPYC), summing to 1.9 min.", "r²SCAN single point with band energies, 3 runs (30 atoms, 30 k-points, bands at 58 k-points): 6 to 7 s each on 16 vCPUs (AMD EPYC), summing to 20 s.", "Together these used 35 vCPU-minutes."]}}